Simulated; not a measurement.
{"formula": "Ca2VO4", "space_group": "P2_1/c", "property": "infrared spectrum", "method": {"name": "r²SCAN+U (U = 1 eV on V), from the harmonic vibrations at Γ and the Born charges, with those charges from Berry phases, and with the electronic permittivity in HSE06", "program": "dft", "known_error": "In our tests of r²SCAN on 200 measured infrared and Raman lines of 41 crystals, half of the frequencies were within 1.6% and nine in ten within 7%, soft ones worst, but no intensity was compared with a measurement; none of those tests was on a magnet."}, "notes": ["In our tests HSE06's electronic permittivity was 5% below the measured one in MnO, and 7 to 25% below PBEsol+U's in four oxides.", "By symmetry, the optical modes are 21Ag + 21Bg, seen in Raman spectra alone; and 20Au + 19Bu, seen in infrared spectra alone.", "Only a few kinds of bond are examined in naming a mode's motion, so it may also stretch others.", "The lines are at their harmonic, transverse frequencies, and a negative one is imaginary. Stability away from Γ wasn't calculated. Intensities are areas, averaged over directions and for a mole of the formula as it's written. A relative one has the largest as 100, and is null where symmetry forbids the line. Brackets give the direction of the field that is absorbed. Only the main shares of the kinetic energy are given.", "The remaining notes are on the crystal's structure and ground state.", "r²SCAN+U can choose the wrong magnetic order, or give one to a crystal that really has none.", "A U can give moments to a compound with one d electron that really has none, as it does the metal SrVO₃, and VO₂, whose ions really pair."], "caution": "Some of these results are doubtful; see the notes after them.", "values": {"infrared_active_lines": 39, "strongest_line_cm-1": 667, "its_intensity_km_per_mol": 713, "total_intensity_km_per_mol": 5782, "highest_polar_longitudinal_frequency_cm-1": 895, "lines": [{"frequency_cm-1": -10, "symmetry": "Au (∥ b)", "relative_intensity": 11, "raman_active": false, "kinetic_energy": "O 90%"}, {"frequency_cm-1": 8, "symmetry": "Bu (⊥ b)", "relative_intensity": 28, "raman_active": false, "kinetic_energy": "O 90%", "motion": "bends VO₄ groups"}, {"frequency_cm-1": 87, "symmetry": "Au (∥ b)", "relative_intensity": 13, "raman_active": false, "kinetic_energy": "Ca 60%, O 37%"}, {"frequency_cm-1": 97, "symmetry": "Bu (⊥ b)", "relative_intensity": 1, "raman_active": false, "kinetic_energy": "Ca 35%, V 35%, O 31%"}, {"frequency_cm-1": 99, "symmetry": "Bg", "relative_intensity": null, "raman_active": true, "kinetic_energy": "Ca 40%, V 35%, O 25%"}, {"frequency_cm-1": 110, "symmetry": "Ag", "relative_intensity": null, "raman_active": true, "kinetic_energy": "Ca 82%"}, {"frequency_cm-1": 118, "symmetry": "Au (∥ b)", "relative_intensity": 2, "raman_active": false, "kinetic_energy": "Ca 44%, O 30%, V 26%"}, {"frequency_cm-1": 140, "symmetry": "Ag", "relative_intensity": null, "raman_active": true, "kinetic_energy": "O 39%, V 36%, Ca 26%"}, {"frequency_cm-1": 144, "symmetry": "Bg", "relative_intensity": null, "raman_active": true, "kinetic_energy": "Ca 51%, O 32%, V 17%"}, {"frequency_cm-1": 145, "symmetry": "Bg", "relative_intensity": null, "raman_active": true, "kinetic_energy": "Ca 52%, O 30%, V 18%"}, {"frequency_cm-1": 145, "symmetry": "Ag", "relative_intensity": null, "raman_active": true, "kinetic_energy": "Ca 56%, O 37%"}, {"frequency_cm-1": 146, "symmetry": "Bu (⊥ b)", "relative_intensity": 1, "raman_active": false, "kinetic_energy": "O 76%, Ca 22%"}, {"frequency_cm-1": 152, "symmetry": "Ag", "relative_intensity": null, "raman_active": true, "kinetic_energy": "V 36%, O 34%, Ca 31%", "motion": "shifts VO₄ groups"}, {"frequency_cm-1": 158, "symmetry": "Bg", "relative_intensity": null, "raman_active": true, "kinetic_energy": "Ca 60%, V 22%, O 18%"}, {"frequency_cm-1": 160, "symmetry": "Au (∥ b)", "relative_intensity": 0, "raman_active": false, "kinetic_energy": "Ca 68%, O 25%"}, {"frequency_cm-1": 164, "symmetry": "Ag", "relative_intensity": null, "raman_active": true, "kinetic_energy": "O 42%, Ca 39%, V 19%"}, {"frequency_cm-1": 183, "symmetry": "Au (∥ b)", "relative_intensity": 0, "raman_active": false, "kinetic_energy": "Ca 49%, O 42%"}, {"frequency_cm-1": 188, "symmetry": "Bg", "relative_intensity": null, "raman_active": true, "kinetic_energy": "Ca 56%, V 25%, O 20%"}, {"frequency_cm-1": 195, "symmetry": "Ag", "relative_intensity": null, "raman_active": true, "kinetic_energy": "Ca 65%, O 21%"}, {"frequency_cm-1": 196, "symmetry": "Au (∥ b)", "relative_intensity": 0, "raman_active": false, "kinetic_energy": "Ca 83%"}, {"frequency_cm-1": 197, "symmetry": "Bu (⊥ b)", "relative_intensity": 4, "raman_active": false, "kinetic_energy": "Ca 70%, O 24%"}, {"frequency_cm-1": 205, "symmetry": "Bu (⊥ b)", "relative_intensity": 9, "raman_active": false, "kinetic_energy": "Ca 55%, O 41%"}, {"frequency_cm-1": 207, "symmetry": "Au (∥ b)", "relative_intensity": 20, "raman_active": false, "kinetic_energy": "V 46%, O 41%", "motion": "shifts VO₄ groups"}, {"frequency_cm-1": 209, "symmetry": "Ag", "relative_intensity": null, "raman_active": true, "kinetic_energy": "Ca 55%, O 39%"}, {"frequency_cm-1": 210, "symmetry": "Au (∥ b)", "relative_intensity": 24, "raman_active": false, "kinetic_energy": "Ca 45%, O 38%, V 16%"}, {"frequency_cm-1": 219, "symmetry": "Ag", "relative_intensity": null, "raman_active": true, "kinetic_energy": "Ca 66%, O 24%"}, {"frequency_cm-1": 222, "symmetry": "Bg", "relative_intensity": null, "raman_active": true, "kinetic_energy": "Ca 41%, O 39%, V 21%"}, {"frequency_cm-1": 225, "symmetry": "Bu (⊥ b)", "relative_intensity": 39, "raman_active": false, "kinetic_energy": "Ca 51%, O 36%"}, {"frequency_cm-1": 234, "symmetry": "Bu (⊥ b)", "relative_intensity": 14, "raman_active": false, "kinetic_energy": "O 59%, Ca 39%"}, {"frequency_cm-1": 237, "symmetry": "Bg", "relative_intensity": null, "raman_active": true, "kinetic_energy": "O 62%, Ca 34%"}, {"frequency_cm-1": 248, "symmetry": "Bu (⊥ b)", "relative_intensity": 32, "raman_active": false, "kinetic_energy": "Ca 61%, O 23%, V 16%"}, {"frequency_cm-1": 248, "symmetry": "Ag", "relative_intensity": null, "raman_active": true, "kinetic_energy": "Ca 65%, O 28%"}, {"frequency_cm-1": 249, "symmetry": "Bg", "relative_intensity": null, "raman_active": true, "kinetic_energy": "O 56%, Ca 32%"}, {"frequency_cm-1": 250, "symmetry": "Au (∥ b)", "relative_intensity": 14, "raman_active": false, "kinetic_energy": "Ca 54%, O 33%"}, {"frequency_cm-1": 256, "symmetry": "Ag", "relative_intensity": null, "raman_active": true, "kinetic_energy": "O 80%", "motion": "turns VO₄ groups"}, {"frequency_cm-1": 262, "symmetry": "Bg", "relative_intensity": null, "raman_active": true, "kinetic_energy": "O 64%, Ca 33%"}, {"frequency_cm-1": 265, "symmetry": "Au (∥ b)", "relative_intensity": 27, "raman_active": false, "kinetic_energy": "Ca 57%, O 37%"}, {"frequency_cm-1": 273, "symmetry": "Bg", "relative_intensity": null, "raman_active": true, "kinetic_energy": "Ca 51%, O 39%"}, {"frequency_cm-1": 274, "symmetry": "Bu (⊥ b)", "relative_intensity": 8, "raman_active": false, "kinetic_energy": "Ca 59%, O 39%"}, {"frequency_cm-1": 274, "symmetry": "Ag", "relative_intensity": null, "raman_active": true, "kinetic_energy": "Ca 48%, O 41%"}, {"frequency_cm-1": 281, "symmetry": "Bg", "relative_intensity": null, "raman_active": true, "kinetic_energy": "O 48%, Ca 45%"}, {"frequency_cm-1": 283, "symmetry": "Bu (⊥ b)", "relative_intensity": 37, "raman_active": false, "kinetic_energy": "O 53%, Ca 41%"}, {"frequency_cm-1": 290, "symmetry": "Bg", "relative_intensity": null, "raman_active": true, "kinetic_energy": "O 66%, Ca 27%"}, {"frequency_cm-1": 294, "symmetry": "Ag", "relative_intensity": null, "raman_active": true, "kinetic_energy": "O 91%"}, {"frequency_cm-1": 297, "symmetry": "Au (∥ b)", "relative_intensity": 3, "raman_active": false, "kinetic_energy": "O 80%, Ca 18%", "motion": "turns VO₄ groups"}, {"frequency_cm-1": 297, "symmetry": "Ag", "relative_intensity": null, "raman_active": true, "kinetic_energy": "O 71%, Ca 23%"}, {"frequency_cm-1": 302, "symmetry": "Au (∥ b)", "relative_intensity": 0, "raman_active": false, "kinetic_energy": "O 88%"}, {"frequency_cm-1": 314, "symmetry": "Bu (⊥ b)", "relative_intensity": 3, "raman_active": false, "kinetic_energy": "Ca 50%, O 45%"}, {"frequency_cm-1": 320, "symmetry": "Au (∥ b)", "relative_intensity": 3, "raman_active": false, "kinetic_energy": "O 60%, Ca 26%"}, {"frequency_cm-1": 325, "symmetry": "Bg", "relative_intensity": null, "raman_active": true, "kinetic_energy": "O 64%, Ca 34%"}, {"frequency_cm-1": 329, "symmetry": "Bu (⊥ b)", "relative_intensity": 9, "raman_active": false, "kinetic_energy": "O 62%, V 22%, Ca 16%", "motion": "bends VO₄ groups"}, {"frequency_cm-1": 329, "symmetry": "Ag", "relative_intensity": null, "raman_active": true, "kinetic_energy": "O 83%", "motion": "bends VO₄ groups"}, {"frequency_cm-1": 339, "symmetry": "Au (∥ b)", "relative_intensity": 0, "raman_active": false, "kinetic_energy": "O 70%, V 17%", "motion": "bends VO₄ groups"}, {"frequency_cm-1": 351, "symmetry": "Bu (⊥ b)", "relative_intensity": 25, "raman_active": false, "kinetic_energy": "O 79%, V 19%", "motion": "bends VO₄ groups"}, {"frequency_cm-1": 351, "symmetry": "Bg", "relative_intensity": null, "raman_active": true, "kinetic_energy": "O 84%", "motion": "bends VO₄ groups"}, {"frequency_cm-1": 373, "symmetry": "Ag", "relative_intensity": null, "raman_active": true, "kinetic_energy": "O 89%", "motion": "bends VO₄ groups"}, {"frequency_cm-1": 373, "symmetry": "Au (∥ b)", "relative_intensity": 20, "raman_active": false, "kinetic_energy": "O 84%", "motion": "bends VO₄ groups"}, {"frequency_cm-1": 376, "symmetry": "Bg", "relative_intensity": null, "raman_active": true, "kinetic_energy": "O 88%", "motion": "bends VO₄ groups"}, {"frequency_cm-1": 384, "symmetry": "Bu (⊥ b)", "relative_intensity": 14, "raman_active": false, "kinetic_energy": "O 72%, V 23%", "motion": "bends VO₄ groups"}, {"frequency_cm-1": 394, "symmetry": "Ag", "relative_intensity": null, "raman_active": true, "kinetic_energy": "O 86%", "motion": "bends VO₄ groups"}, {"frequency_cm-1": 394, "symmetry": "Bg", "relative_intensity": null, "raman_active": true, "kinetic_energy": "O 87%", "motion": "bends VO₄ groups"}, {"frequency_cm-1": 408, "symmetry": "Au (∥ b)", "relative_intensity": 10, "raman_active": false, "kinetic_energy": "O 84%", "motion": "bends VO₄ groups"}, {"frequency_cm-1": 415, "symmetry": "Ag", "relative_intensity": null, "raman_active": true, "kinetic_energy": "O 82%", "motion": "bends VO₄ groups"}, {"frequency_cm-1": 418, "symmetry": "Bg", "relative_intensity": null, "raman_active": true, "kinetic_energy": "O 72%, Ca 18%", "motion": "bends VO₄ groups"}, {"frequency_cm-1": 423, "symmetry": "Bu (⊥ b)", "relative_intensity": 2, "raman_active": false, "kinetic_energy": "O 89%", "motion": "bends VO₄ groups"}, {"frequency_cm-1": 611, "symmetry": "Au (∥ b)", "relative_intensity": 28, "raman_active": false, "kinetic_energy": "O 76%, V 24%", "motion": "stretches V–O antisymmetrically"}, {"frequency_cm-1": 614, "symmetry": "Ag", "relative_intensity": null, "raman_active": true, "kinetic_energy": "O 71%, V 28%", "motion": "stretches V–O antisymmetrically"}, {"frequency_cm-1": 622, "symmetry": "Bu (⊥ b)", "relative_intensity": 95, "raman_active": false, "kinetic_energy": "O 75%, V 24%", "motion": "stretches V–O antisymmetrically"}, {"frequency_cm-1": 637, "symmetry": "Bg", "relative_intensity": null, "raman_active": true, "kinetic_energy": "O 70%, V 28%", "motion": "stretches V–O antisymmetrically"}, {"frequency_cm-1": 656, "symmetry": "Ag", "relative_intensity": null, "raman_active": true, "kinetic_energy": "O 71%, V 28%", "motion": "stretches V–O antisymmetrically"}, {"frequency_cm-1": 660, "symmetry": "Bu (⊥ b)", "relative_intensity": 62, "raman_active": false, "kinetic_energy": "O 76%, V 24%", "motion": "stretches V–O antisymmetrically"}, {"frequency_cm-1": 667, "symmetry": "Au (∥ b)", "relative_intensity": 100, "raman_active": false, "kinetic_energy": "O 76%, V 23%", "motion": "stretches V–O antisymmetrically"}, {"frequency_cm-1": 676, "symmetry": "Bg", "relative_intensity": null, "raman_active": true, "kinetic_energy": "O 71%, V 28%", "motion": "stretches V–O antisymmetrically"}, {"frequency_cm-1": 726, "symmetry": "Bu (⊥ b)", "relative_intensity": 72, "raman_active": false, "kinetic_energy": "O 81%, V 19%", "motion": "stretches V–O"}, {"frequency_cm-1": 733, "symmetry": "Ag", "relative_intensity": null, "raman_active": true, "kinetic_energy": "O 75%, V 24%", "motion": "stretches V–O"}, {"frequency_cm-1": 765, "symmetry": "Bg", "relative_intensity": null, "raman_active": true, "kinetic_energy": "O 94%", "motion": "stretches V–O"}, {"frequency_cm-1": 767, "symmetry": "Au (∥ b)", "relative_intensity": 0, "raman_active": false, "kinetic_energy": "O 79%, V 20%", "motion": "stretches V–O antisymmetrically"}, {"frequency_cm-1": 790, "symmetry": "Ag", "relative_intensity": null, "raman_active": true, "kinetic_energy": "O 89%", "motion": "stretches V–O"}, {"frequency_cm-1": 802, "symmetry": "Bg", "relative_intensity": null, "raman_active": true, "kinetic_energy": "O 71%, V 28%", "motion": "stretches V–O antisymmetrically"}, {"frequency_cm-1": 817, "symmetry": "Au (∥ b)", "relative_intensity": 56, "raman_active": false, "kinetic_energy": "O 85%", "motion": "stretches V–O"}, {"frequency_cm-1": 825, "symmetry": "Bu (⊥ b)", "relative_intensity": 18, "raman_active": false, "kinetic_energy": "O 84%, V 15%", "motion": "stretches V–O"}]}, "structure": {"cell": {"a": 5.655, "b": 6.878, "c": 10.428, "beta": 114.37}, "sites": [["Ca", "4e", 0.0054, 0.0079, 0.2102], ["Ca", "4e", 0.271, 0.6406, 0.0576], ["V", "4e", 0.3741, 0.2049, 0.0847], ["O", "4e", 0.1412, 0.1639, 0.6356], ["O", "4e", 0.2601, 0.5287, 0.5352], ["O", "4e", 0.2974, 0.15, 0.4254], ["O", "4e", 0.3053, 0.7412, 0.286]], "relaxed_in": "r²SCAN+U (U = 1 eV on V)", "starting_structure": "a guess, made by putting other elements into another crystal's structure, and relaxing or resizing it with learned potentials"}, "ground_state": {"method": "r²SCAN+U", "program": "dft", "energy_above_hull_meV_per_atom": 45, "magnetic_order": "antiferromagnetic"}, "notes_on_the_results": {"notes": ["The second strongest line, at 622 cm⁻¹, is 95% as strong as the strongest, so a small error could make them change places.", "The Born charges, as means over directions and each element's atoms, are 2.58 for Ca, 3.52 for V and −2.17 for O. A line's dipole needn't follow from the mean Born charges, since their principal values run from 2.49 to 4.39 for V and from −3.81 to −1.27 for O.", "The lowest vibration at Γ, at 10i cm⁻¹, is too near zero to tell whether the crystal would distort.", "The remaining notes are on the crystal's structure and ground state.", "Another structure of this formula, one built by analogy with a form of Ca₂MnO₄, in space group I4_1/acd, lies 33 meV per atom below the crystal."]}, "run_times": {"this_property": ["r²SCAN+U finite-difference Γ-point phonons with their ground state, 2 runs (28 atoms, spin-polarised): 69 min (72 k-points) and 4.6 h (270 k-points) on 16 vCPUs (Intel Xeon).", "r²SCAN+U single point with Berry-phase polarisation, 43 runs (28 atoms, 168 k-points, spin-polarised): 44 s to 6.7 min each on 16 vCPUs, summing to 2.1 h.", "HSE06 single point (28 atoms, 24 k-points, spin-polarised): 17 min on 16 vCPUs (Intel Xeon).", "HSE06 DFPT permittivity and Born charges with their ground state (28 atoms, 24 k-points, further k-points of its own for the field's response, spin-polarised): 19 min on 32 vCPUs (Intel Xeon).", "Together these used 139 vCPU-hours."]}}